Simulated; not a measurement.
{"formula": "BaSr2NbO5", "space_group": "Immm", "property": "relaxed structure and formation energy", "method": {"name": "r²SCAN", "program": "dft", "known_error": "On oxides and halides in our tests, it missed measured formation enthalpies by 0.07 eV per atom and volumes by 1% on average. Its competing phases and elements may have used any of our builds. Put on one zero, their energies agreed within 0.13 meV per atom in nine of ten, but about one magnetic run in fifty ended in another state."}, "notes": ["A learned potential took the relaxation's first steps, and DFT finished it. No distortion of lower symmetry was looked for, except any that an order of spins or orbitals brings, so the crystal may be unstable against one.", "The hull is built from a list of measured and predicted phases of these elements, in the same method. Most of those were relaxed by a learned potential and then loosely by DFT, which in a few left the potential's cell as it was.", "In our tests the cohesive energies of 22 transition metals missed by 0.4 eV per atom on average, and a compound carries its elements' errors in proportion.", "The states at the Fermi level are averaged over about 0.1 eV.", "A label such as O1 counts that element's sites, in the structure's order.", "The formation energy is relative to bcc Ba, fcc Sr (ferromagnetic in r²SCAN, unlike the real metal; the moments lower that metal by about 8 meV per Sr atom), bcc Nb and O₂ molecules.", "Our list of phases has no other structure of this formula, so none was compared.", "Without a U, r²SCAN can turn an insulating oxide or halide with moments into a metal.", "r²SCAN can give a metal moments that are too large, or that the real one lacks, and can choose the wrong order."], "caution": "Some of these results are doubtful; see the notes after them.", "values": {"formation_energy_eV_per_atom": -2.99, "energy_above_hull_meV_per_atom": 63, "cohesive_energy_eV_per_atom": 5.91, "band_gap_eV": 0.0, "states_at_fermi_level_per_eV_per_atom": 0.24, "unenhanced_sommerfeld_coefficient_mJ_per_K2_per_mol_of_atoms": 0.57, "density_g_per_cm3": 5.62, "volume_Å3_per_atom": 15.94, "magnetic_order": "antiferromagnetic", "kind_of_order_is_decided_in_this_method": false, "net_moment_μB_per_formula_unit": 0.0, "dimensions_of_bonding": 3, "is_polar": false, "nearest_neighbours_Å": {"Nb–O": 2.0, "Sr–O": 2.46, "Ba–O": 2.97}, "neighbours": {"Ba": "10 O (8 at 2.97 and 2 at 3.02 Å)", "Sr": "7 O (2 at 2.46, 1 at 2.56 and 4 at 2.67 Å)", "Nb": "6 O (2 at 2.00 and 4 at 2.07 Å) [NbO₆ octahedron, angles 87 to 93°]", "O1": "2 Nb at 2.00 Å (180° apart), 2 Sr at 2.56 Å and 2 Ba at 3.02 Å", "O2": "1 Nb at 2.07 Å, 3 Sr (1 at 2.46 and 2 at 2.67 Å) and 2 Ba at 2.97 Å"}, "shortest_distances_of_other_pairs_Å": {"Sr–Nb": 3.25, "Ba–Nb": 3.62, "Sr–Sr": 3.71, "Ba–Sr": 3.93, "Ba–Ba": 4.0, "Nb–Nb": 4.0}, "lowest_mixture_of_other_formulas": [{"formula": "BaNbO3", "space_group": "Pm-3m", "share_of_atoms": 0.556, "formation_energy_eV_per_atom": -3.116, "structure_is_from": "the Materials Project"}, {"formula": "SrO", "space_group": "Fm-3m", "share_of_atoms": 0.444, "formation_energy_eV_per_atom": -2.976, "structure_is_from": "the Materials Project"}], "energy_above_that_mixture_meV_per_atom": 63}, "structure": {"cell": {"a": 3.997, "b": 6.041, "c": 11.879}, "sites": [["Ba", "2a", 0, 0, 0], ["Sr", "4j", 0.5, 0, 0.2844], ["Nb", "2c", 0.5, 0.5, 0], ["O", "2d", 0.5, 0, 0.5], ["O", "8l", 0, 0.2348, 0.3732]], "relaxed_in": "r²SCAN", "before_relaxation": {"source": "a calculated one from the Alexandria database", "space_group": "Immm", "cell": {"a": 4.048, "b": 6.109, "c": 11.993}, "sites": [["Ba", "2a", 0, 0, 0], ["Sr", "4j", 0.5, 0, 0.2843], ["Nb", "2c", 0.5, 0.5, 0], ["O", "2d", 0.5, 0, 0.5], ["O", "8l", 0, 0.2351, 0.3725]]}}, "notes_on_the_results": {"notes": ["Through its 10 O, Ba shares faces with 2 Ba, 4 Sr and 4 Nb, edges with 4 Sr, and corners with 2 Ba and 8 Sr. Through its 7 O, Sr shares faces with 2 Ba and 2 Nb, edges with 2 Ba and 6 Sr, and corners with 4 Ba, 1 Sr and 2 Nb. Through its 6 O, Nb shares faces with 4 Ba and 4 Sr, and corners with 4 Sr and 2 Nb (Nb–O–Nb 180°).", "The magnetic order is undecided, since the lowest states are too close to rank with confidence.", "Its electrons could fill whole bands, but these overlap the next by at least 1.12 eV."]}, "run_times": {"relaxation_and_ground_state": ["The learned potential PET-MAD, first guess at the structure, which DFT may not use (9 atoms): 10 s on 4 vCPUs (Intel Xeon).", "r²SCAN single point, 6 runs (9 atoms): from 10 s (192 k-points, light settings) to 25 s (288 k-points, spin-polarised, light settings) on 4 vCPUs (Intel Xeon), summing to 1.8 min.", "r²SCAN single point, 11 runs (spin-polarised): from 10 s (9 atoms, 432 k-points, light settings) to 58 s (36 atoms, 108 k-points, light settings) on 16 vCPUs, summing to 5.2 min.", "r²SCAN relaxation, 2 runs (spin-polarised): 20 s (9 atoms, 300 k-points, 5 steps) and 50 s (36 atoms, 75 k-points, 6 steps) on 16 vCPUs (Intel Xeon).", "r²SCAN single point with band energies (18 atoms, 384 k-points, bands at 156 k-points, spin-polarised): 69 s on 16 vCPUs (Intel Xeon).", "Together these used 2.1 vCPU-hours."]}}